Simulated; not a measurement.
{"formula": "Ba8ZnGa2", "space_group": "C2/m", "property": "magnetic ground state among collinear orders", "method": {"name": "r²SCAN", "program": "dft", "known_error": "On metals with no moment on V to Ni or in an f shell in our tests, it told rightly whether a magnet has a net moment or is an antiferromagnet in 4 of 7, gave moments to 7 of 18 that have no magnetic order, and made weak magnets' moments several times too large. Its competing phases and elements may have used any of our builds. Put on one zero, their energies agreed within 0.13 meV per atom in nine of ten, but about one magnetic run in fifty ended in another state."}, "notes": ["The moments are spins alone, and a site's is that within a sphere whose radius is about 0.4 of its atom's shortest bond.", "A label such as Ba1 counts that element's sites, in the structure's order.", "The polarisation is averaged over about 0.1 eV.", "r²SCAN can give a metal moments that are too large, or that the real one lacks, and can choose the wrong order."], "caution": "Some of these results are doubtful; see the notes after them.", "values": {"magnetic_order": "ferromagnetic", "kind_of_order_is_decided_in_this_method": false, "net_moment_μB_per_formula_unit": 0.94, "magnetisation_T": 0.023, "site_moments_μB": {"Ba1": 0.1, "Ba3": 0.03, "Ba4": 0.04, "Zn": -0.22, "Ga": -0.11}, "spin_polarisation_at_fermi_level_percent": 40, "list_of_orders": [{"order": "parallel spins", "energy_meV_per_magnetic_atom": 0}, {"order": "spins opposed in none of the Zn–Zn pairs at 8.16 Å and all at 10.95 Å", "energy_meV_per_magnetic_atom": 7.6}, {"order": "spins opposed in all of the Zn–Zn pairs at 8.16 Å and none at 10.95 Å", "energy_meV_per_magnetic_atom": 16.2}, {"order": "no moments", "energy_meV_per_magnetic_atom": 60}]}, "structure": {"cell": {"a": 21.102, "b": 5.831, "c": 8.161, "beta": 105.92}, "sites": [["Ba", "4i", 0.0968, 0, 0.4407], ["Ba", "4i", 0.167, 0, 0.9634], ["Ba", "4i", 0.2933, 0, 0.6827], ["Ba", "4i", 0.4629, 0, 0.2005], ["Zn", "2a", 0, 0, 0], ["Ga", "4i", 0.311, 0, 0.2882]], "relaxed_in": "r²SCAN", "starting_structure": "a calculated one from the Alexandria database"}, "ground_state": {"method": "r²SCAN", "program": "dft", "energy_above_hull_meV_per_atom": 18}, "notes_on_the_results": {"notes": ["By their coarse meshes of k-points, the list's energies can be several meV off.", "The magnetic order is undecided, since the lowest states are too close to rank with confidence. One of them has opposed spins and no net moment, and the values are for another.", "No state is clearly lower than this one, of those found from eight collinear starts. The list's distances and energies, per Zn, are from rougher runs with fewer k-points, on the structure relaxed from parallel spins. With the two compared states relaxed and with the full k-points, the best other state lies 1.3 meV per Zn higher. Most of the moment lies outside the spheres of the atoms that count as magnetic, so these energies aren't couplings between those atoms' spins. One rougher run, whose opposed spins are slight within the atomic spheres, ended 0.4 meV per Zn below parallel spins, and isn't counted among the other states."]}}